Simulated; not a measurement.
{"formula": "Y2NiAg3", "space_group": "Pmm2", "property": "optical response and colour of a metal", "method": {"name": "r²SCAN", "program": "dft", "known_error": "In our tests on 21 metals, its reflectance near 633 nm missed the measured one by 4 percentage points in the median, but by 19 to 28 in copper, TiN and AuAl₂, and in an earlier test by 38 in VN."}, "notes": ["The spectrum is that of independent particles, without local fields or spin–orbit coupling. The free electrons' damping isn't calculated, but taken as 0.1 eV. The transitions between bands are smeared by 0.1 eV, and their lifetimes, which would smooth peaks and dips, are left out.", "A reflectance is a flat surface's at normal incidence, and the colour is that of its mirror reflection in daylight. They and ε are means over polarisations. The film is free-standing and has that mean ε, and the sunlight is AM1.5G. The sphere is far smaller than the wavelength, and a value for a range is a mean over photon energy.", "r²SCAN puts the filled d bands of Ag too high, so any transitions from them begin too low, in a true metal by some tenths of an eV.", "The lowest plasmon is taken as the first energy at which ε₁ rises through zero with an ε₂ under 2, or under 5 if that zero is sharp. The strongest peak of energy loss can lie far higher. Over 8 eV ε₁ often grazes zero, so the plasmon can be many eV wide, and another zero could have counted. Its energy hasn't been tested against measurement."], "values": {"unscreened_plasma_energy_of_free_electrons_eV": 4.62, "least_unscreened_plasma_energy_over_polarisations_eV": 3.7, "polarisation_of_plasmon_and_onset": "along b", "lowest_plasmon_eV": 10.6, "interband_onset_eV": null, "reflectance_percent": {"450 nm": 58, "550 nm": 59, "633 nm": 63, "650 nm": 64}, "permittivity_at_633_nm": {"ε1": -8.7, "ε2": 14}, "interband_ε2": {"0.5 eV": 59, "0.75 eV": 52, "1 eV": 36, "1.25 eV": 24, "1.5 eV": 20, "2 eV": 13, "3 eV": 6.9, "5 eV": 4.4}, "plasmonic_quality_−ε1/ε2_at_633_nm": 0.64, "colour_CIELAB": {"L*": 81, "a*": 2, "b*": 2, "C*": 3}, "sunlight_absorbed_by_an_opaque_piece_percent": 34, "daylight_through_a_10_nm_film_percent": 33, "width_of_hyperbolic_range_eV": 0.0, "absorption_of_a_small_sphere_in_water_um2_per_um3": {"400 to 700 nm": 26, "700 to 1350 nm": 5.1}, "mean_interband_ε2_from_800_to_2500_nm": 37}, "structure": {"cell": {"a": 3.48, "b": 4.58, "c": 7.87}, "sites": [["Y", "1a", 0, 0, 0], ["Y", "1b", 0, 0.5, 0.4456], ["Ni", "1c", 0.5, 0, 0.2925], ["Ag", "1c", 0.5, 0, 0.619], ["Ag", "1d", 0.5, 0.5, 0.1393], ["Ag", "1d", 0.5, 0.5, 0.7979]], "relaxed_in": "r²SCAN", "starting_structure": "a guess, made by putting other elements into a known structure and scaling its cell"}, "ground_state": {"method": "r²SCAN", "program": "dft", "energy_above_hull_meV_per_atom": 112, "magnetic_order": "none"}, "notes_on_the_results": {"notes": ["The free electrons' plasma energy is 4.62 eV (3.7 along a, 5.3 along b and 4.7 along c). The plasmon is given for light polarised along b, where the crystal conducts best. That polarisation's ε₁ first rises through zero at 3.99 eV, but with an ε₂ of 4.8 that is too damped to count as a plasmon. With such a loss a zero counts only if its width is under a fifth of its energy, and this one's width is more than that energy. The lowest zero that is sharp, or has little loss, is the plasmon at 10.60 eV.", "Up to 8 eV, the mean ε₂ of the transitions between bands has a local peak of 5.5 at 5.8 eV. For light polarised along b, the ε₂ of the transitions between bands is already over 1 at 0.3 eV, the lowest energy that is looked at, so no onset is given. A clear window, in which it stays under 1 just above the plasmon, is looked for only where the plasmon lies under 5 eV.", "At 633 nm, depending on the polarisation, it reflects 63% along a, 60% along b and 66% along c, a contrast of 6 points.", "The absorption of a small sphere of it in water has no strong, clear peak between 0.5 and 5 eV, but rises to 79 μm² per μm³ by 5 eV. The sphere's plasmon needs ε₁ near −3.5 and a small ε₂.", "From 5.02 eV to 5.43 eV, ε₁ is negative for one polarisation and positive for another, and that is the widest of several such stretches. But to count as hyperbolic it has to be larger in size than ε₂ in both, and no such range is 0.05 eV wide. Within that stretch it comes nearest at 5.10 eV, where ε is −0.24 + 4.2i along a, 0.31 + 4.1i along b and −0.36 + 4.6i along c."]}, "run_times": {"this_property": ["r²SCAN single point with independent-particle optics (6 atoms, 448 k-points, 224-point k-mesh for the optics, 102 bands, k·p interpolation between the k-points): 83 s on 4 vCPUs (AMD EPYC)."]}}